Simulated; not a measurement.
{"formula": "NbFeSi", "space_group": "Pnma", "property": "Bader charges", "method": {"name": "r²SCAN, with Bader's analysis of the density", "program": "our DFT code", "known_error": "In our tests on over 100 crystals, our DFT code's and VASP's mean charges of an element differed by 0.01 e in the median, and by about 0.3 e at most, in perchlorates, where our DFT code's match a calculation with all the electrons."}, "notes": ["A Bader charge is not an oxidation state: in a salt it's usually smaller, and in an alloy it also counts how the atoms share the space.", "Our own script averages the atoms' charges, and gives any maximum of the density on a bond between two like atoms of a non-metal or metalloid to those atoms.", "Electrons between the atoms, as in an electride, count as an atom's unless the density has a maximum there.", "The remaining notes are on the crystal's structure and ground state.", "r²SCAN can give a metal moments that are too large, or that the real one lacks, and can choose the wrong order."], "caution": "The crystal's structure or ground state is in some doubt; see the notes after the results.", "values": {"mean_charges_e": {"Nb": 1.04, "Fe": -0.09, "Si": -0.95}, "mean_basin_volumes_Å3": {"Nb": 14.0, "Fe": 12.2, "Si": 15.4}}, "structure": {"cell": {"a": 6.33, "b": 3.517, "c": 7.475}, "sites": [["Nb", "4c", 0.0342, 0.25, 0.1677], ["Fe", "4c", 0.1355, 0.25, 0.5623], ["Si", "4c", 0.2654, 0.25, 0.8683]], "relaxed_in": "r²SCAN", "starting_structure": "a calculated one from the Materials Project"}, "ground_state": {"method": "r²SCAN", "program": "our DFT code", "energy_above_hull_meV_per_atom": 0, "magnetic_order": "antiferromagnetic"}, "notes_on_the_results": {"notes": ["The remaining notes are on the crystal's structure and ground state.", "Learned potentials relaxed some other structures of this formula and put them higher, and DFT didn't calculate them, so one may still be lower."]}, "run_times": {"this_property": ["Our DFT code, r²SCAN single point with Bader charges (12 atoms, 540 k-points, spin-polarised): 58 s on 16 vCPUs (AMD EPYC)."]}}